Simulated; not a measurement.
{"formula": "Rb2AlPu3O12", "space_group": "C2/m", "property": "electric field gradients and quadrupole couplings", "method": {"name": "r²SCAN+U (U = 1 eV on Pu)", "program": "dft", "known_error": "In our tests on 74 crystals, none a known magnet or with a U, 83 quadrupole couplings lay typically 10% from the measured ones, but small ones can be far off, and in four salts with nearly degenerate d orbitals Fe's Mössbauer splittings were mostly 1.6 to 3 times too large."}, "notes": ["The gradients are for atoms at rest. Vzz is the tensor's principal value of largest size. A coupling is the size of eQVzz/h, for the isotope's tabulated quadrupole moment Q (Stone, IAEA, INDC(NDS)-0833, 2021). A site's number counts its element's sites in the structure's order.", "Spin–orbit coupling is left out, which can move the gradients at and beside Pu. In our tests it moved some heavy elements' by next to nothing, and Bi's in Bi₂Se₃ by over half.", "The gradients are those of the magnetic state, whose order, uneven filling of the orbitals or slight distortion can give a site a gradient or an asymmetry that the structure's symmetry forbids. Where it makes a site's atoms differ, the largest is given. An NQR line leaves out the hyperfine field of that order, which would split it.", "The remaining notes are on the crystal's structure and ground state.", "With spin–orbit coupling a gap in r²SCAN+U is usually too narrow, so it needn't be nearer the real one than the gap without.", "r²SCAN+U can choose the wrong magnetic order, or give one to a crystal that really has none.", "With a U, an order of the f orbitals can distort a crystal far more than it really does."], "caution": "Some of these results are doubtful; see the notes after them.", "values": {"sites": {"Rb": {"Vzz_1e21_V_per_m2": 0.51, "asymmetry": 0.79, "isotope": "87Rb", "quadrupole_coupling_size_MHz": 1.65, "highest_NQR_line_MHz": 0.904}, "Al": {"Vzz_1e21_V_per_m2": -1.34, "asymmetry": 0.07, "Vzz_axis": "towards a neighbouring O", "isotope": "27Al", "quadrupole_coupling_size_MHz": 4.74, "highest_NQR_line_MHz": 1.42}, "Pu1": {"Vzz_1e21_V_per_m2": null}, "Pu2": {"Vzz_1e21_V_per_m2": null}, "O1": {"Vzz_1e21_V_per_m2": 6.45, "asymmetry": 0.19, "isotope": "17O", "quadrupole_coupling_size_MHz": 3.99, "highest_NQR_line_MHz": 1.19}, "O2": {"Vzz_1e21_V_per_m2": 3.83, "asymmetry": 0.93, "isotope": "17O", "quadrupole_coupling_size_MHz": 2.37, "highest_NQR_line_MHz": 0.635}, "O3": {"Vzz_1e21_V_per_m2": 5.91, "asymmetry": 0.21, "isotope": "17O", "quadrupole_coupling_size_MHz": 3.66, "highest_NQR_line_MHz": 1.09}, "O4": {"Vzz_1e21_V_per_m2": 4.95, "asymmetry": 0.46, "isotope": "17O", "quadrupole_coupling_size_MHz": 3.06, "highest_NQR_line_MHz": 0.885}}}, "structure": {"cell": {"a": 12.086, "b": 7.772, "c": 7.271, "beta": 119.87}, "sites": [["Rb", "4i", 0.3609, 0, 0.6125], ["Al", "2a", 0, 0, 0], ["Pu", "2c", 0, 0, 0.5], ["Pu", "4e", 0.25, 0.25, 0], ["O", "4i", 0.053, 0, 0.2882], ["O", "4i", 0.3278, 0, 0.0664], ["O", "8j", 0.1225, 0.1765, 0.0588], ["O", "8j", 0.1315, 0.1841, 0.6616]], "relaxed_in": "r²SCAN+U (U = 1 eV on Pu)", "starting_structure": "a calculated one from the Alexandria database"}, "ground_state": {"method": "r²SCAN+U", "program": "dft", "energy_above_hull_meV_per_atom": 115, "magnetic_order": "antiferromagnetic"}, "notes_on_the_results": {"notes": ["In 10²¹ V/m², Vzz comes out as +23.1 (asymmetry 0.35) at Pu1 and +57.5 (asymmetry 0.09) at Pu2. That isn't given as a value, since the f shell may be partly filled, and this calculation can't be relied on for which of its orbitals are filled.", "By Löwdin's projections, Al's p orbital along the axis of Vzz holds 0.42 electrons, and the two across it 0.42 each on average. These counts move charge from anions to cations, so they compare only between sites with like neighbours, and to about 0.03 electron. In our tests an imbalance of under 0.2 electron followed the gradient poorly.", "Where the asymmetry is near 1, Vzz's sign and axis say little.", "The remaining notes are on the crystal's structure and ground state.", "The crystal's relaxation began in space group R-3m with 18 atoms in the primitive cell, and didn't keep that symmetry.", "The ground state's moments on plutonium are the spins alone, without the orbital moments that spin–orbit coupling brings. The real moments on plutonium, and their order, may be quite different, or they may vanish.", "The electrons with a U may settle in several states, and this is the lowest that a search found in this cell.", "The ground state's band edges weren't searched for again with spin–orbit coupling, so its gap with that may be too wide."]}, "run_times": {"this_property": ["r²SCAN+U single point with electric field gradients (36 atoms, 72 k-points, spin-polarised): 1.9 min on 16 vCPUs (Intel Xeon).", "r²SCAN+U single point (36 atoms, 72 k-points, spin-polarised): 2.6 min on 16 vCPUs (Intel Xeon).", "Together these used 72 vCPU-minutes."]}}